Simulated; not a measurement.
{"formula": "Cu5(NH3)4(CN)6", "space_group": "P2_1/c", "property": "Bader charges", "method": {"name": "r²SCAN+rVV10, with Bader's analysis of the density", "program": "our DFT code", "known_error": "In our tests on over 100 crystals, our DFT code's and VASP's mean charges of an element differed by 0.01 e in the median, and by about 0.3 e at most, in perchlorates, where our DFT code's match a calculation with all the electrons."}, "notes": ["Sites are numbered by element in the order of the structure's list, and are given only where an element's atoms differ by 0.05 e or more.", "A Bader charge is not an oxidation state: in a salt it's usually smaller, and in an alloy it also counts how the atoms share the space.", "Our own script averages the atoms' charges, and gives any maximum of the density on a bond between two like atoms of a non-metal or metalloid to those atoms.", "The remaining notes are on the crystal's structure and ground state.", "Without a U, the gap in r²SCAN+rVV10 of a compound with moments on an open d shell can be several times too narrow.", "r²SCAN+rVV10 can choose the wrong magnetic order, or give one to a crystal that really has none."], "caution": "The crystal's structure or ground state is in some doubt; see the notes after the results.", "values": {"mean_charges_e": {"Cu": 0.8, "C": 0.75, "N": -1.36, "H": 0.43}, "charges_of_unlike_sites_e": {"Cu1": 1.09, "Cu2": 0.77, "Cu3": 0.68, "N1": -1.49, "N2": -1.14, "N3": -1.13, "N4": -1.51, "N5": -1.51}, "mean_basin_volumes_Å3": {"Cu": 13.7, "C": 11.8, "N": 16.2, "H": 3.5}}, "structure": {"cell": {"a": 7.135, "b": 8.821, "c": 12.654, "beta": 120.45}, "sites": [["Cu", "2a", 0, 0, 0], ["Cu", "4e", 0.3266, 0.1035, 0.5403], ["Cu", "4e", 0.3602, 0.0996, 0.8019], ["C", "4e", 0.0974, 0.015, 0.6825], ["C", "4e", 0.3981, 0.1968, 0.0828], ["C", "4e", 0.4598, 0.204, 0.354], ["N", "4e", 0.0631, 0.0394, 0.3948], ["N", "4e", 0.0875, 0.6566, 0.4177], ["N", "4e", 0.1243, 0.6231, 0.6562], ["N", "4e", 0.4513, 0.07, 0.1071], ["N", "4e", 0.4718, 0.582, 0.1122], ["H", "4e", 0.0051, 0.6501, 0.6748], ["H", "4e", 0.0338, 0.1763, 0.17], ["H", "4e", 0.1271, 0.7598, 0.4595], ["H", "4e", 0.2207, 0.6201, 0.415], ["H", "4e", 0.1945, 0.7227, 0.6544], ["H", "4e", 0.2399, 0.5633, 0.7295]], "relaxed_in": "r²SCAN+rVV10", "starting_structure": "a measured one from the Crystallography Open Database"}, "ground_state": {"method": "r²SCAN+rVV10", "program": "our DFT code", "energy_above_hull_meV_per_atom": 170, "magnetic_order": "antiferromagnetic"}, "notes_on_the_results": {"notes": ["The remaining notes are on the crystal's structure and ground state.", "Its volume ends 9% smaller and its cell's a ends 7% shorter than in the measured structure from which it began. The calculation leaves out thermal and zero-point expansion.", "The spins lie 7.1 Å or more apart and hardly couple, so they would be paramagnetic at all but the lowest temperatures."]}, "run_times": {"this_property": ["Our DFT code, r²SCAN+rVV10 single point with Bader charges (66 atoms, 72 k-points, spin-polarised): 3.1 min on 16 vCPUs (AMD EPYC)."]}}